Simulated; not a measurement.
{"formula": "NaCuMgS2", "space_group": "P2/c", "property": "relaxed structure and formation energy", "method": {"name": "r²SCAN", "program": "dft", "known_error": "On compounds other than oxides and halides in our tests, it missed measured formation enthalpies by 0.06 eV per atom and volumes by 1.6% on average. Its competing phases and elements may have used any of our builds. Put on one zero, their energies agreed within 0.13 meV per atom in nine of ten, but about one magnetic run in fifty ended in another state."}, "notes": ["DFT took every step of the relaxation. No distortion of lower symmetry was looked for, except any that an order of spins or orbitals brings, so the crystal may be unstable against one.", "The hull is built from a list of measured and predicted phases of these elements, in the same method. Most of those were relaxed by a learned potential and then loosely by DFT, which in a few left the potential's cell as it was.", "In our tests the cohesive energies of 22 transition metals missed by 0.4 eV per atom on average, and a compound carries its elements' errors in proportion.", "The formation energy is relative to bcc Na, fcc Cu, hcp Mg and orthorhombic S₈.", "Our list of phases has no other structure of this formula, so none was compared.", "r²SCAN puts Cu's and Ag's filled d levels too high, so such a compound's gap is typically 0.6 to 1.1 eV too narrow, and can close."], "caution": "Some of these results are doubtful; see the notes after them.", "values": {"formation_energy_eV_per_atom": -1.087, "energy_above_hull_meV_per_atom": 73, "cohesive_energy_eV_per_atom": 3.61, "band_gap_eV": 2.76, "gap_is_direct": false, "least_direct_gap_eV": 2.94, "density_g_per_cm3": 2.74, "volume_Å3_per_atom": 21.19, "magnetic_order": "none", "dimensions_of_bonding": 3, "is_polar": false, "nearest_neighbours_Å": {"Cu–S": 2.13, "Mg–S": 2.49, "Na–S": 2.82}, "neighbours": {"Na": "6 S (2 at 2.82, 2 at 3.01 and 2 at 3.42 Å) [NaS₆ octahedron, uneven bonds, angles 70 to 104°]", "Cu": "2 S at 2.13 Å (180° apart)", "Mg": "4 S (2 at 2.49 and 2 at 2.50 Å) [MgS₄, with angles of 97, 104, 128 and 131°]", "S": "1 Cu at 2.13 Å, 2 Mg at 2.49 and 2.50 Å and 3 Na (1 at 2.82, 1 at 3.01 and 1 at 3.42 Å)"}, "shortest_distances_of_other_pairs_Å": {"Cu–Mg": 3.0, "Cu–Cu": 3.3, "Mg–Mg": 3.3, "Na–Cu": 3.44, "Na–Mg": 3.66, "Na–Na": 3.67}, "lowest_mixture_of_other_formulas": [{"formula": "Na3Cu4S4", "space_group": "Pbam", "share_of_atoms": 0.44, "formation_energy_eV_per_atom": -0.756, "structure_is_from": "the Materials Project"}, {"formula": "Na2Mg2S3", "space_group": "C2/c", "share_of_atoms": 0.28, "formation_energy_eV_per_atom": -1.517, "structure_is_from": "OQMD"}, {"formula": "MgS", "space_group": "Fm-3m", "share_of_atoms": 0.24, "formation_energy_eV_per_atom": -1.677, "structure_is_from": "the Materials Project"}, {"formula": "Cu", "share_of_atoms": 0.04}], "energy_above_that_mixture_meV_per_atom": 73}, "structure": {"cell": {"a": 6.426, "b": 5.074, "c": 6.603, "beta": 100.19}, "sites": [["Na", "2e", 0, 0.3412, 0.25], ["Cu", "2b", 0.5, 0.5, 0], ["Mg", "2f", 0.5, 0.994, 0.25], ["S", "4g", 0.2574, 0.2102, 0.9607]], "relaxed_in": "r²SCAN", "before_relaxation": {"source": "a calculated one from the Alexandria database", "space_group": "P2/c", "cell": {"a": 6.433, "b": 5.164, "c": 6.652, "beta": 99.13}, "sites": [["Na", "2e", 0, 0.3617, 0.25], ["Cu", "2b", 0.5, 0.5, 0], ["Mg", "2f", 0.5, 0.9956, 0.25], ["S", "4g", 0.2585, 0.2096, 0.9648]]}}, "notes_on_the_results": {"notes": ["Through its 6 S, Na shares edges with 6 Na and 2 Mg, and corners with 8 Mg. Through its 4 S, Mg shares edges with 2 Na and 2 Mg, and corners with 8 Na. That count leaves out Cu.", "Started from a learned potential's guess instead, DFT relaxes the crystal into another form, which isn't clearly lower.", "No moments survive from a start with parallel spins.", "The band gap is indirect, from the zone-boundary point k = (0, 0.5, 0) to a point near k = (0, 0.06, 0). The least direct gap lies at a point near k = (0, 0.05, 0.02). Here k is in the reciprocal axes of the conventional cell."]}, "run_times": {"relaxation_and_ground_state": ["The learned potential PET-MAD, first guess at the structure, which DFT may not use (10 atoms): 10 s on 4 vCPUs (AMD EPYC).", "r²SCAN single point, 3 runs (10 atoms): from 14 s (48 k-points, spin-polarised) to 19 s (168 k-points) on 4 vCPUs (Intel Xeon), summing to 48 s.", "r²SCAN relaxation, 4 runs (10 atoms): from 14 s (48 k-points, 2 steps) to 32 s (48 k-points, 8 steps) on 4 vCPUs (Intel Xeon), summing to 90 s.", "r²SCAN relaxation (10 atoms, 180 k-points, 2 steps): 7 s on 16 vCPUs (Intel Xeon).", "r²SCAN single point with band energies (10 atoms, 48 k-points, bands at 98 k-points): 6 s on 16 vCPUs (Intel Xeon).", "r²SCAN single point with band energies, 4 runs (10 atoms, 48 k-points): from 10 s (bands at 9 k-points) to 18 s (bands at 25 k-points) on 4 vCPUs (Intel Xeon), summing to 52 s.", "Together these used 17 vCPU-minutes."]}}